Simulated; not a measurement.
{"formula": "LaOSe", "space_group": "Cmce", "property": "dielectric response", "method": {"name": "r²SCAN perturbation theory, at 0 K", "program": "dft", "known_error": "In our tests against measurements, in r²SCAN, electronic permittivities of main-group and closed-shell compounds were typically 4% too high (65 crystals), and static ones under 20 were 4% off (85, mostly measured at room temperature)."}, "notes": ["In our tests on crystals that have gaps under 1.5 eV and no Pb or Bi, the electronic permittivity was up to 40% off.", "The indices and the reflectance, at normal incidence, hold well below the gap and above the vibrations, and the polarisability is by Clausius and Mossotti's relation. A single permittivity is a mean over directions, and the single index and the reflectance follow from the mean electronic permittivity. The principal indices are listed lowest first, and the birefringence is their spread.", "Tensors have x along a and y in the plane of a and b, and a Born tensor is that of the atom at its site's listed position, with a row for each direction of the field.", "The listed frequencies are harmonic, at Γ and transverse, with each degenerate set given once. Stability away from Γ wasn't calculated."], "caution": "Some of these results are doubtful; see the notes after them.", "structure": {"cell": {"a": 13.621, "b": 6.086, "c": 6.082}, "sites": [["La", "8d", 0.1666, 0, 0], ["O", "8e", 0.25, 0.2432, 0.25], ["Se", "8f", 0, 0.1385, 0.6392]], "relaxed_in": "r²SCAN", "starting_structure": "a calculated one, made by putting other elements into a structure from the Materials Project or the Crystallography Open Database and relaxing it with the learned potential PET-OMat"}, "values": {"static_permittivity": 17.3, "electronic_permittivity": 6.62, "ionic_permittivity": 10.7, "refractive_index": 2.57, "principal_refractive_indices": [2.225, 2.729, 2.734], "birefringence": 0.509, "reflectance_below_the_gap": 0.194, "electronic_polarisability_Å3_per_formula_unit": 9.81, "static_permittivity_tensor": [[13.2, 0, 0], [0, 19.0, 0], [0, 0, 19.6]], "electronic_permittivity_tensor": [[4.95, 0, 0], [0, 7.45, 0], [0, 0, 7.47]], "born_charges_e": [{"site": "La", "mean": 4.27, "tensor": [[4.15, 0, 0], [0, 4.32, 0.38], [0, -0.14, 4.34]]}, {"site": "O", "mean": -2.92, "tensor": [[-2.71, 0, -0.17], [0, -3.03, 0], [-0.19, 0, -3.03]]}, {"site": "Se", "mean": -1.35, "tensor": [[-1.45, 0, 0], [0, -1.29, 1.01], [0, 1.03, -1.31]]}], "infrared_active_frequencies_cm-1": [77, 78, 108, 122, 131, 131, 198, 243, 244, 265, 290, 390], "permittivity_that_each_adds": [0.71, 0.69, 0.12, 1.88, 0.53, 0.56, 0.17, 1.76, 0.02, 2.48, 0.89, 0.85], "other_optical_frequencies_cm-1": [45, 97, 108, 122, 123, 126, 129, 130, 132, 151, 189, 198, 250, 258, 267, 279, 289, 370, 372, 477, 478], "highest_polar_longitudinal_frequency_cm-1": 487}, "ground_state": {"method": "r²SCAN", "program": "dft", "energy_above_hull_meV_per_atom": 29, "magnetic_order": "none"}, "notes_on_the_results": {"notes": ["The k-mesh may be coarse for the vibrations. It wasn't refined further, since a small error in their forces would change the static permittivity by under 4%.", "Of the 10.7 that the ions add to the mean permittivity, 2.48 comes from the vibration at 265 cm⁻¹ (kinetic energy 86% O and 14% La), 1.88 from that at 122 cm⁻¹ (64% Se and 36% La) and 1.76 from that at 243 cm⁻¹ (93% O). The lowest vibration that adds 0.1 or more is at 77 cm⁻¹ (70% Se and 27% La), and adds 0.71. The polar vibrations' mean frequency, weighted by what each adds and taken over inverse squares, is 143 cm⁻¹.", "The lowest optical vibration's kinetic energy is 96% Se, and the highest one's 100% O.", "The structure's symmetry forbids piezoelectricity.", "The remaining notes are on the crystal's structure and ground state.", "At its size, the gap in r²SCAN is typically 20 to 40% too narrow, by our tests, and can be under half the real one."]}, "run_times": {"this_property": ["r²SCAN DFPT Γ-point phonons, permittivity and Born charges with their ground state (12 atoms, 64 k-points, further k-points of its own for the field's response): 66 s on 16 vCPUs (AMD EPYC)."]}}